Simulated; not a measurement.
{"material": "amorphous Al₀.₅Y₀.₅O₁.₀₉N₀.₂₇ on 4H-SiC", "family": "amorphous insulators on GaN and silicon carbide", "design": {"channel": "4H-SiC", "host": "Al", "guest": "Y", "share": 0.5, "nitrogen": 0.2}, "what": "one cell of amorphous Al₀.₅Y₀.₅O₁.₀₉N₀.₂₇", "formula": "Al23Y23N12O51", "method": "Quenched from the melt with the learned potential PET-MAD, which also gave the vibrations, and relaxed with its cell in r²SCAN (our DFT code). The gap with vibrations is from one snapshot, so its difference from the gap at rest is noisy. A gap is at Γ. It passes over one filled level for every 20 anions, and up to as many empty ones that are spread over fewer than ten atoms. The optical permittivity is from r²SCAN in VASP.", "check_against_measurements": {"summary": "Barriers for holes were compared with 18 photoemission values from three groups, mostly of simple oxides on GaN. A change of insulator within one group's values was 0.63 eV off, against 1.03 eV for predicting no change, but among the metal oxides alone it was hardly better than predicting no change. Barriers for electrons failed the same check (1.6 eV off, no better than no change), and oxynitrides, the interface's own dipole and the other properties are unchecked.", "properties": {"barrier for holes": {"bar": "missed, with an error in a change of 0.63 eV, where 0.5 was allowed and predicting no change gives 1.03", "least_change_taken_as_resolved": "0.65 eV"}}, "failed": {"barrier for electrons": "an error in a change of 1.63 eV, against a bar of 0.50 and 1.60 for predicting no change"}}, "known_limit": "Against 12 measured cases on GaN and SiC, ten of this method's conduction edges were within about 0.8 eV, as often high as low. MgO's was about 3 eV too low, and that of an oxide of Al and Ti 1.5 eV too high. So a change in the barrier for electrons between insulators was no better than predicting none.", "caveats": ["By our own rule, a cell is partly crystallised if its cations' strongest Bragg peak is over half a perfect crystal's. Glassy ones have 0.15 to 0.4 of it, and some lie between.", "The hybrid's gaps of these glasses can miss those of real films by about 2 eV either way. Silica's is 9.9 eV against a measured 8.9 (Afanas'ev and Stesmans, 2000), and MgO's barriers on GaN are 2.3 eV for holes and 0.1 for electrons, against a measured 1.2 and 2.8 (Supardan and colleagues, 2019)."], "quench_ps": 13.8, "partly_crystallised": false, "density_g_cm3": 4.109, "optical_permittivity_zz": 3.669, "gap_ev": {"r2scan": 3.234, "hse06": 4.066, "dielectric_dependent_pbe0": 4.976, "dielectric_dependent_pbe0_with_vibrations": 4.57}, "cations": {"Al": {"anions_around": 4.13, "median_bond_angstrom": 1.805}, "Y": {"anions_around": 6.043, "median_bond_angstrom": 2.285}}, "largest_force_left_ev_angstrom": 0.023, "structure_from_learned_potential": {"lattice_angstrom": [[11.407, 0.0, 0.0], [0.0, 11.407, 0.0], [0.0, 0.0, 11.407]], "sites_fractional": [["O", 0.9959, 0.2732, 0.76], ["O", 0.8994, 0.244, 0.1022], ["O", 0.7144, 0.6029, 0.3523], ["Y", 0.795, 0.0022, 0.9043], ["N", 0.6152, 0.7376, 0.0891], ["O", 0.5969, 0.9221, 0.8725], ["Y", 0.6531, 0.7234, 0.8997], ["Y", 0.0034, 0.249, 0.9519], ["Al", 0.3447, 0.0132, 0.3245], ["O", 0.3481, 0.1662, 0.3059], ["Al", 0.4938, 0.6402, 0.1179], ["O", 0.6337, 0.1453, 0.3184], ["N", 0.8483, 0.7647, 0.2115], ["Y", 0.6732, 0.5001, 0.7135], ["Y", 0.201, 0.2556, 0.2029], ["O", 0.8521, 0.4951, 0.6468], ["Al", 0.2429, 0.9873, 0.7275], ["Y", 0.3174, 0.7056, 0.3854], ["N", 0.1669, 0.1751, 0.0322], ["O", 0.205, 0.4949, 0.6321], ["Al", 0.8793, 0.5451, 0.9798], ["Al", 0.3755, 0.8619, 0.1781], ["Al", 0.1086, 0.0176, 0.9874], ["Y", 0.7776, 0.1255, 0.1951], ["O", 0.4538, 0.5705, 0.4253], ["N", 0.2127, 0.6447, 0.8218], ["Al", 0.9048, 0.3625, 0.201], ["O", 0.3612, 0.3341, 0.1174], ["O", 0.1086, 0.8499, 0.95], ["N", 0.8589, 0.2848, 0.3336], ["Al", 0.7628, 0.8589, 0.6453], ["O", 0.0415, 0.9784, 0.1293], ["O", 0.03, 0.663, 0.6461], ["O", 0.7088, 0.3099, 0.6547], ["Y", 0.5087, 0.2616, 0.2251], ["O", 0.2982, 0.7079, 0.577], ["Al", 0.4298, 0.4347, 0.0205], ["N", 0.7034, 0.9805, 0.0768], ["O", 0.9913, 0.9261, 0.3585], ["Al", 0.0791, 0.5422, 0.2703], ["N", 0.5504, 0.1468, 0.5651], ["O", 0.0641, 0.3993, 0.2087], ["O", 0.4116, 0.8906, 0.0325], ["Y", 0.3271, 0.1892, 0.9213], ["Al", 0.9874, 0.2377, 0.4185], ["Al", 0.4566, 0.4289, 0.4812], ["Al", 0.5504, 0.9715, 0.019], ["O", 0.093, 0.1435, 0.3329], ["O", 0.5457, 0.4907, 0.1292], ["O", 0.553, 0.3852, 0.9327], ["Y", 0.0198, 0.4474, 0.7057], ["N", 0.8529, 0.9768, 0.7095], ["Al", 0.1836, 0.6521, 0.6622], ["Y", 0.0155, 0.7845, 0.1095], ["O", 0.3116, 0.1202, 0.6946], ["O", 0.6125, 0.8967, 0.6187], ["Y", 0.2944, 0.8113, 0.9008], ["Y", 0.8469, 0.1803, 0.7029], ["O", 0.3847, 0.5869, 0.0073], ["O", 0.003, 0.4635, 0.9196], ["O", 0.3058, 0.3932, 0.9044], ["O", 0.4721, 0.9581, 0.2528], ["Y", 0.4812, 0.753, 0.6276], ["Al", 0.6031, 0.2279, 0.9426], ["O", 0.3183, 0.3605, 0.4559], ["O", 0.5169, 0.2018, 0.8058], ["O", 0.9767, 0.0605, 0.9153], ["O", 0.7302, 0.9324, 0.3064], ["O", 0.1862, 0.554, 0.3814], ["Y", 0.8569, 0.6255, 0.5102], ["O", 0.12, 0.6269, 0.146], ["Al", 0.855, 0.852, 0.3505], ["Y", 0.7019, 0.2659, 0.4504], ["O", 0.3682, 0.8862, 0.7354], ["O", 0.1184, 0.9139, 0.6794], ["Y", 0.3722, 0.5055, 0.7666], ["O", 0.7861, 0.7524, 0.7606], ["O", 0.9187, 0.1474, 0.5263], ["O", 0.3917, 0.7121, 0.2091], ["Y", 0.5107, 0.024, 0.7249], ["Y", 0.5794, 0.9747, 0.4239], ["O", 0.5525, 0.3585, 0.3838], ["N", 0.8237, 0.4893, 0.1263], ["Al", 0.7111, 0.8448, 0.1653], ["N", 0.2395, 0.9085, 0.2639], ["Y", 0.3616, 0.1782, 0.5184], ["O", 0.2388, 0.0102, 0.8831], ["O", 0.0665, 0.3508, 0.4957], ["O", 0.4971, 0.1231, 0.012], ["O", 0.7351, 0.5262, 0.9153], ["O", 0.9229, 0.6931, 0.9604], ["Al", 0.0976, 0.9944, 0.2716], ["Al", 0.1914, 0.438, 0.4865], ["Y", 0.1794, 0.5375, 0.9811], ["Al", 0.5907, 0.6449, 0.4264], ["O", 0.66, 0.2789, 0.0912], ["Al", 0.5592, 0.2686, 0.6713], ["O", 0.5196, 0.6388, 0.7835], ["Y", 0.9881, 0.7872, 0.7955], ["O", 0.5139, 0.7806, 0.4323], ["O", 0.3758, 0.9941, 0.4723], ["O", 0.9447, 0.5776, 0.3355], ["Y", 0.9795, 0.9651, 0.5537], ["Al", 0.8186, 0.6085, 0.2397], ["O", 0.7389, 0.1779, 0.8766], ["N", 0.842, 0.8199, 0.5084], ["Al", 0.6749, 0.4381, 0.0509], ["N", 0.4885, 0.4097, 0.6389], ["O", 0.6484, 0.6301, 0.571]]}, "structure_after_r2scan": {"lattice_angstrom": [[11.074, 0.121, -0.039], [0.121, 11.642, -0.202], [-0.039, -0.202, 11.445]], "sites_fractional": [["O", 0.0094, 0.2678, 0.7548], ["O", 0.904, 0.2494, 0.0995], ["O", 0.7149, 0.613, 0.346], ["Y", 0.798, 0.9928, 0.8891], ["N", 0.6256, 0.7236, 0.0827], ["O", 0.59, 0.9271, 0.8678], ["Y", 0.6568, 0.729, 0.895], ["Y", 0.004, 0.2461, 0.9456], ["Al", 0.3231, 0.0126, 0.3261], ["O", 0.341, 0.161, 0.3088], ["Al", 0.4955, 0.6395, 0.1142], ["O", 0.6512, 0.1294, 0.3205], ["N", 0.8595, 0.7625, 0.2092], ["Y", 0.6784, 0.4999, 0.7017], ["Y", 0.2007, 0.2547, 0.1999], ["O", 0.8551, 0.4808, 0.6224], ["Al", 0.235, 0.9892, 0.7312], ["Y", 0.3175, 0.6923, 0.3785], ["N", 0.1664, 0.1696, 0.0328], ["O", 0.2131, 0.4912, 0.6343], ["Al", 0.8815, 0.5413, 0.9706], ["Al", 0.3694, 0.864, 0.1772], ["Al", 0.1076, 0.0172, 0.9898], ["Y", 0.7944, 0.1238, 0.1828], ["O", 0.4579, 0.563, 0.4279], ["N", 0.2098, 0.655, 0.8175], ["Al", 0.9082, 0.3676, 0.1983], ["O", 0.3677, 0.3231, 0.1214], ["O", 0.1197, 0.8532, 0.9638], ["N", 0.8648, 0.294, 0.3291], ["Al", 0.7616, 0.8663, 0.6444], ["O", 0.0143, 0.9931, 0.1272], ["O", 0.0252, 0.6505, 0.6463], ["O", 0.7037, 0.3087, 0.6541], ["Y", 0.5084, 0.242, 0.2415], ["O", 0.2858, 0.7089, 0.5674], ["Al", 0.4246, 0.4304, 0.0312], ["N", 0.71, 0.9696, 0.0737], ["O", 0.9689, 0.9462, 0.3569], ["Al", 0.0857, 0.5405, 0.2691], ["N", 0.5328, 0.1495, 0.5639], ["O", 0.0697, 0.4054, 0.1963], ["O", 0.4185, 0.8915, 0.0365], ["Y", 0.3251, 0.1897, 0.9184], ["Al", 0.9897, 0.2426, 0.4194], ["Al", 0.4657, 0.4243, 0.4826], ["Al", 0.5526, 0.9763, 0.0147], ["O", 0.0928, 0.1472, 0.3337], ["O", 0.5355, 0.4932, 0.1467], ["O", 0.5674, 0.3861, 0.9533], ["Y", 0.0231, 0.4366, 0.6984], ["N", 0.8178, 0.0075, 0.6863], ["Al", 0.1835, 0.6441, 0.6563], ["Y", 0.0354, 0.7922, 0.1259], ["O", 0.301, 0.1218, 0.7043], ["O", 0.6043, 0.8917, 0.6142], ["Y", 0.3092, 0.8175, 0.8948], ["Y", 0.8424, 0.1903, 0.7099], ["O", 0.3854, 0.5811, 0.0043], ["O", 0.0046, 0.45, 0.9145], ["O", 0.3045, 0.3937, 0.9121], ["O", 0.4585, 0.9586, 0.2613], ["Y", 0.4709, 0.7545, 0.6255], ["Al", 0.607, 0.2288, 0.9473], ["O", 0.3275, 0.3553, 0.4511], ["O", 0.5191, 0.2108, 0.8075], ["O", 0.9802, 0.0562, 0.9023], ["O", 0.7049, 0.8972, 0.3113], ["O", 0.1872, 0.5452, 0.387], ["Y", 0.8636, 0.622, 0.5042], ["O", 0.1393, 0.6325, 0.1639], ["Al", 0.8481, 0.8466, 0.3541], ["Y", 0.7185, 0.2509, 0.4525], ["O", 0.3659, 0.8916, 0.7278], ["O", 0.1051, 0.9162, 0.6882], ["Y", 0.3748, 0.5102, 0.7823], ["O", 0.8076, 0.8011, 0.7858], ["O", 0.9124, 0.1621, 0.5237], ["O", 0.3919, 0.7181, 0.2035], ["Y", 0.5111, 0.0294, 0.7207], ["Y", 0.567, 0.9706, 0.425], ["O", 0.568, 0.3517, 0.3884], ["N", 0.8172, 0.4881, 0.1161], ["Al", 0.7125, 0.837, 0.1617], ["N", 0.2197, 0.9135, 0.2478], ["Y", 0.3389, 0.1766, 0.5241], ["O", 0.2428, 0.0068, 0.8862], ["O", 0.077, 0.3462, 0.5005], ["O", 0.5004, 0.1237, 0.0078], ["O", 0.76, 0.559, 0.8725], ["O", 0.9732, 0.6681, 0.9727], ["Al", 0.0782, 0.0057, 0.268], ["Al", 0.1998, 0.4349, 0.4876], ["Y", 0.1639, 0.5537, 0.9819], ["Al", 0.5904, 0.6462, 0.4272], ["O", 0.6585, 0.2695, 0.1103], ["Al", 0.5504, 0.2723, 0.6702], ["O", 0.5109, 0.653, 0.7851], ["Y", 0.0128, 0.7712, 0.8071], ["O", 0.5001, 0.7745, 0.4326], ["O", 0.3484, 0.9966, 0.4741], ["O", 0.9436, 0.5712, 0.3265], ["Y", 0.969, 0.9764, 0.5568], ["Al", 0.8175, 0.6127, 0.2308], ["O", 0.7493, 0.1794, 0.8899], ["N", 0.85, 0.8175, 0.5132], ["Al", 0.6649, 0.4225, 0.0851], ["N", 0.4871, 0.4172, 0.6439], ["O", 0.6547, 0.6362, 0.5715]]}, "run_times": ["r²SCAN and HSE06 on the channel's crystal in our DFT code (8 atoms): 8 s on 16 vCPUs (Intel Xeon).", "melt, quench and vibrations of the glass with PET-MAD, 6 runs (109 atoms): 2,263 to 2,664 s each on 4 vCPUs (AMD EPYC).", "r²SCAN relaxation of the glass in our DFT code, 6 runs (109 atoms): 154 to 628 s each on 16 vCPUs (AMD EPYC, Intel Xeon).", "levels of the glass in our DFT code, once with HSE06 and twice with dielectric-dependent PBE0, 6 runs (109 atoms): 159 to 283 s each on 16 vCPUs (AMD EPYC).", "melt and quench of the insulator on the channel with PET-MAD, 10 runs (283 atoms): 1,010 to 1,632 s each on 16 vCPUs (AMD EPYC, Intel Xeon).", "r²SCAN relaxation of the stack in our DFT code, 10 runs (379 atoms): 180 to 387 s each on 16 vCPUs (AMD EPYC, Intel Xeon)."]}